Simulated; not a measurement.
{"formula": "Ba6RhP2", "space_group": "C2/m", "property": "plasma frequency and Fermi velocity", "method": {"name": "r²SCAN+rVV10", "program": "The DFT code and BoltzTraP2 26.3.1", "known_error": "In our tests on 28 metals, its plasma frequencies missed the measured ones by 13% in the median and were mostly too high, most of all in the magnets Fe and FeSn, at 1.7 and 2.6 times the measured."}, "notes": ["BoltzTraP2 interpolated the bands from 1073 irreducible k-points. The sums over the Fermi surface are at 300 K, without spin–orbit coupling. The plasma frequency is Drude's, unscreened. All electrons are taken to have one mean free path λ, which isn't calculated. Correlations that make electrons heavier are left out.", "These are the figures of the magnetic order that is given, and can change much with that order."], "caution": "Some of these results are doubtful; see the notes after them.", "values": {"plasma_frequency_eV": 0.38, "rms_fermi_velocity_1e5_m_per_s": 1.79, "resistivity_times_mean_free_path_1e-16_ohm_m2": 713, "lowest_plasma_frequency_eV": 0.26, "highest_plasma_frequency_eV": 0.46, "resistivity_times_mean_free_path_along_best_axis_1e-16_ohm_m2": 522, "resistivity_times_mean_free_path_along_worst_axis_1e-16_ohm_m2": null}, "structure": {"cell": {"a": 20.316, "b": 4.578, "c": 9.365, "beta": 104.61}, "sites": [["Ba", "4i", 0.154, 0, 0.0988], ["Ba", "4i", 0.1731, 0, 0.571], ["Ba", "4i", 0.4931, 0, 0.7745], ["Rh", "2a", 0, 0, 0], ["P", "4i", 0.3338, 0, 0.6642]], "relaxed_in": "r²SCAN+rVV10", "starting_structure": "a calculated one from the Alexandria database"}, "ground_state": {"method": "r²SCAN+rVV10", "program": "dft", "energy_above_hull_meV_per_atom": 38, "magnetic_order": "antiferromagnetic"}, "notes_on_the_results": {"notes": ["The plasma frequency is 0.46 eV at 4° from c, 0.38 at 4° from the normal to the bc plane and 0.26 along b, with a root mean square of 0.38. On their own k-mesh, these sums have 0.080 states per eV and atom at the Fermi level.", "The resistivity times λ is 522 × 10⁻¹⁶ Ω m² at 30° from [101], 641 at 12° from [10−1] and 1400 along b, with a harmonic mean of 713. A product of over 999 isn't given as a value, since it is only rough, and the k-mesh's noise can make it far too low.", "In this method it has few carriers, whose number rests on a slight overlap of the bands, so these figures are only rough.", "The remaining notes are on the crystal's structure and ground state.", "Each spin is spread over several atoms or lies between them. The spin density's absolute value adds up to 1.94 μB per formula unit, and the moments within atomic spheres, without their signs, to 0.05. The state that counts as parallel spins has a net moment of 1.93 μB per formula unit. DFT often gives a metal weak moments that the real one lacks, so this one's may not be real.", "In its magnetic order, a distortion strains the crystal by up to 0.5% and shifts atoms by up to 0.02 Å, which is averaged out in the structure that is given.", "The ground state's bands, in r²SCAN+rVV10, touch or overlap only slightly, and that functional can close a real gap."]}, "run_times": {"this_property": ["r²SCAN+rVV10 single point with band energies, 8 runs (18 atoms, 144 k-points, spin-polarised): from 4.0 min (bands at 320 k-points) to 18 min (bands at 536 k-points) on 16 vCPUs (Intel Xeon), summing to 63 min.", "BoltzTraP2, band interpolation and Boltzmann transport, 4 runs (18 atoms, 10 bands): from 3 s (51 irreducible k-points) to 7 s (1,073 irreducible k-points) on 16 vCPUs, summing to 19 s.", "Together these used 17 vCPU-hours."]}}